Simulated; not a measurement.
{"series": "surface segregation, as the strain changes (dopant: Al; its sublattice: cation sites; crystal: GaAs; face: (110); cover: none)", "what_changes": "the strain", "about": "These values are gathered from the members' own records, and the series may have further members that aren't given here. A pair of members is compared in the methods that have both. The methods disagree on it if two put it in opposite orders, each by more than any stated margin, and it's otherwise too close to tell if one is within that margin. Signs are counted likewise. A percentage is null where the mean size is within the margin. Agreement between methods doesn't show that they're right.", "quantities": [{"quantity": "the segregation energy from a deep layer to the lowest site in the outermost layer of the atoms that it replaces, with any cover left in place, in eV", "methods_and_checks": ["Plane-wave PAW DFT on slabs in the DFT code, with no zero-point terms. The structures were relaxed with r²SCAN+rVV10, and any other method is a single point on those. This sort of step missed our check against measurements. Against 6 measured segregation enthalpies on Si(001) and Ge(001), r²SCAN+rVV10 was off by 0.29 eV on average (53% of their mean size), and too low in 4. On the same structures the error was 0.30 eV (53%) in HSE06-D3(BJ), 0.26 eV (47%) in rev-vdW-DF2, 0.28 eV (51%) in RPBE. Of 9 differences over 0.3 eV between those cases, r²SCAN+rVV10 had the right sign in 8, and was off by 0.39 eV (72%) on average. The references are all one laboratory's, from growth that may not have reached equilibrium, and no compound was checked. RPBE has no dispersion term, so can put a state that dispersion binds, as it does a large adsorbed molecule, far too high. The methods' agreement is therefore also counted without it. "], "members": [{"member": "strained by −3.0% in its plane", "r²SCAN+rVV10": 0.19, "HSE06-D3(BJ)": 0.21, "rev-vdW-DF2": 0.22, "RPBE": 0.25, "ωB97M-V": 0.21}, {"member": "none", "r²SCAN+rVV10": 0.2, "HSE06-D3(BJ)": 0.22, "rev-vdW-DF2": 0.23, "RPBE": 0.25, "ωB97M-V": 0.22}, {"member": "strained by +3.0% in its plane", "r²SCAN+rVV10": 0.21, "HSE06-D3(BJ)": 0.23, "rev-vdW-DF2": 0.23, "RPBE": 0.25, "ωB97M-V": 0.23}], "agreement": {"margin": 0.03, "all methods but RPBE": {"on_each_member's_sign": {"agree": 3, "disagree": 0}, "on_each_pair's_order": {"agree": 0, "disagree": 0, "too_close_to_tell": 3}}, "all methods": {"on_each_member's_sign": {"agree": 3, "disagree": 0}, "on_each_pair's_order": {"agree": 0, "disagree": 0, "too_close_to_tell": 3}}, "HSE06-D3(BJ) against r²SCAN+rVV10": {"on_each_member's_sign": {"agree": 3, "disagree": 0}, "on_each_pair's_order": {"agree": 0, "disagree": 0, "too_close_to_tell": 3}, "mean_difference": 0.02, "mean_absolute_difference_as_percent_of_the_mean_size": 10.0, "mean_absolute_difference_in_changes_between_members_as_percent_of_their_mean_size": null}, "rev-vdW-DF2 against r²SCAN+rVV10": {"on_each_member's_sign": {"agree": 3, "disagree": 0}, "on_each_pair's_order": {"agree": 0, "disagree": 0, "too_close_to_tell": 3}, "mean_difference": 0.0267, "mean_absolute_difference_as_percent_of_the_mean_size": 13.3, "mean_absolute_difference_in_changes_between_members_as_percent_of_their_mean_size": null}, "ωB97M-V against r²SCAN+rVV10": {"on_each_member's_sign": {"agree": 3, "disagree": 0}, "on_each_pair's_order": {"agree": 0, "disagree": 0, "too_close_to_tell": 3}, "mean_difference": 0.02, "mean_absolute_difference_as_percent_of_the_mean_size": 10.0, "mean_absolute_difference_in_changes_between_members_as_percent_of_their_mean_size": null}, "RPBE against r²SCAN+rVV10": {"on_each_member's_sign": {"agree": 3, "disagree": 0}, "on_each_pair's_order": {"agree": 0, "disagree": 0, "too_close_to_tell": 3}, "mean_difference": 0.05, "mean_absolute_difference_as_percent_of_the_mean_size": 25.0, "mean_absolute_difference_in_changes_between_members_as_percent_of_their_mean_size": null}}}, {"quantity": "the segregation energy from a deep layer to the lowest site in the second outermost layer of the atoms that it replaces, with any cover left in place, in eV", "methods_and_checks": ["Plane-wave PAW DFT on slabs in the DFT code, with no zero-point terms. The structures were relaxed with r²SCAN+rVV10, and any other method is a single point on those. This sort of step missed our check against measurements. Against 6 measured segregation enthalpies on Si(001) and Ge(001), r²SCAN+rVV10 was off by 0.29 eV on average (53% of their mean size), and too low in 4. On the same structures the error was 0.30 eV (53%) in HSE06-D3(BJ), 0.26 eV (47%) in rev-vdW-DF2, 0.28 eV (51%) in RPBE. Of 9 differences over 0.3 eV between those cases, r²SCAN+rVV10 had the right sign in 8, and was off by 0.39 eV (72%) on average. The references are all one laboratory's, from growth that may not have reached equilibrium, and no compound was checked. RPBE has no dispersion term, so can put a state that dispersion binds, as it does a large adsorbed molecule, far too high. The methods' agreement is therefore also counted without it. "], "members": [{"member": "strained by −3.0% in its plane", "r²SCAN+rVV10": -0.02, "HSE06-D3(BJ)": -0.03, "rev-vdW-DF2": 0.0, "RPBE": -0.01, "ωB97M-V": -0.03}, {"member": "none", "r²SCAN+rVV10": -0.03, "HSE06-D3(BJ)": -0.04, "rev-vdW-DF2": -0.01, "RPBE": -0.02, "ωB97M-V": -0.03}, {"member": "strained by +3.0% in its plane", "r²SCAN+rVV10": -0.03, "HSE06-D3(BJ)": -0.04, "rev-vdW-DF2": -0.01, "RPBE": -0.03, "ωB97M-V": -0.03}], "agreement": {"margin": 0.03, "all methods but RPBE": {"on_each_member's_sign": {"agree": 0, "disagree": 0, "too_close_to_tell": 3}, "on_each_pair's_order": {"agree": 0, "disagree": 0, "too_close_to_tell": 3}}, "all methods": {"on_each_member's_sign": {"agree": 0, "disagree": 0, "too_close_to_tell": 3}, "on_each_pair's_order": {"agree": 0, "disagree": 0, "too_close_to_tell": 3}}, "HSE06-D3(BJ) against r²SCAN+rVV10": {"on_each_member's_sign": {"agree": 0, "disagree": 0, "too_close_to_tell": 3}, "on_each_pair's_order": {"agree": 0, "disagree": 0, "too_close_to_tell": 3}, "mean_difference": -0.01, "mean_absolute_difference_as_percent_of_the_mean_size": null, "mean_absolute_difference_in_changes_between_members_as_percent_of_their_mean_size": null}, "rev-vdW-DF2 against r²SCAN+rVV10": {"on_each_member's_sign": {"agree": 0, "disagree": 0, "too_close_to_tell": 3}, "on_each_pair's_order": {"agree": 0, "disagree": 0, "too_close_to_tell": 3}, "mean_difference": 0.02, "mean_absolute_difference_as_percent_of_the_mean_size": null, "mean_absolute_difference_in_changes_between_members_as_percent_of_their_mean_size": null}, "ωB97M-V against r²SCAN+rVV10": {"on_each_member's_sign": {"agree": 0, "disagree": 0, "too_close_to_tell": 3}, "on_each_pair's_order": {"agree": 0, "disagree": 0, "too_close_to_tell": 3}, "mean_difference": -0.00333, "mean_absolute_difference_as_percent_of_the_mean_size": null, "mean_absolute_difference_in_changes_between_members_as_percent_of_their_mean_size": null}, "RPBE against r²SCAN+rVV10": {"on_each_member's_sign": {"agree": 0, "disagree": 0, "too_close_to_tell": 3}, "on_each_pair's_order": {"agree": 0, "disagree": 0, "too_close_to_tell": 3}, "mean_difference": 0.00667, "mean_absolute_difference_as_percent_of_the_mean_size": null, "mean_absolute_difference_in_changes_between_members_as_percent_of_their_mean_size": null}}}]}